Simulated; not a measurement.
{"formula": "YbNi2F8", "space_group": "C2", "property": "electric field gradients and quadrupole couplings", "method": {"name": "r²SCAN+U (U = 2.4 eV on Ni)", "program": "our DFT code", "known_error": "In our tests on 74 crystals, none a known magnet or with a U, 83 quadrupole couplings lay typically 10% from the measured ones, but small ones can be far off, and in four salts with nearly degenerate d orbitals Fe's Mössbauer splittings were mostly 1.6 to 3 times too large."}, "notes": ["The gradients are for atoms at rest. Vzz is the tensor's principal value of largest size. A coupling is the size of eQVzz/h, for the isotope's tabulated quadrupole moment Q (Stone, IAEA, INDC(NDS)-0833, 2021). A site's number counts its element's sites in the structure's order.", "Spin–orbit coupling is left out, which can move the gradients at and beside Yb. In our tests it moved some heavy elements' by next to nothing, and Bi's in Bi₂Se₃ by over half.", "The gradients are those of the magnetic state, whose order, uneven filling of the orbitals or slight distortion can give a site a gradient or an asymmetry that the structure's symmetry forbids. Where it makes a site's atoms differ, the largest is given. An NQR line leaves out the hyperfine field of that order, which would split it.", "The remaining notes are on the crystal's structure and ground state.", "r²SCAN binds trivalent Yb too weakly, by about 0.6 eV for each Yb atom beyond its usual error, and divalent YbCl₂ by 0.4, in our tests against measurement. It also puts Yb's filled 4f levels too high, which narrows the gap of a compound of divalent Yb or closes it.", "The ground state's two gaps alone don't show whether spin–orbit coupling has inverted the bands.", "Beside the open 4f shell of trivalent Ce, Eu or Yb, the gap in r²SCAN+U usually opens at the 4f levels, and was 4 to 8 times too narrow in our tests on five oxides.", "With spin–orbit coupling a gap in r²SCAN+U is usually too narrow, unless the bands are inverted, so it needn't be nearer the real one than the gap without.", "r²SCAN+U can choose the wrong magnetic order, or give one to a crystal that really has none."], "caution": "Some of these results are doubtful; see the notes after them.", "values": {"sites": {"Yb": {"Vzz_1e21_V_per_m2": null}, "Ni1": {"Vzz_1e21_V_per_m2": -7.95, "asymmetry": 0.02, "Vzz_axis": "at 89° to its shortest bond (to F)", "isotope": "61Ni", "quadrupole_coupling_size_MHz": 31.2, "highest_NQR_line_MHz": 15.6}, "Ni2": {"Vzz_1e21_V_per_m2": 6.27, "asymmetry": 0.08, "Vzz_axis": "along a (towards a neighbouring F)", "isotope": "61Ni", "quadrupole_coupling_size_MHz": 24.6, "highest_NQR_line_MHz": 12.3}, "F1": {"Vzz_1e21_V_per_m2": 16.0, "asymmetry": 0.5}, "F2": {"Vzz_1e21_V_per_m2": 17.2, "asymmetry": 0.28}, "F3": {"Vzz_1e21_V_per_m2": -8.59, "asymmetry": 0.66}, "F4": {"Vzz_1e21_V_per_m2": 7.85, "asymmetry": 0.61}}}, "structure": {"cell": {"a": 6.76, "b": 10.831, "c": 4.674, "beta": 131.45}, "sites": [["Yb", "2a", 0, 0, 0], ["Ni", "2b", 0, 0.3008, 0.5], ["Ni", "2b", 0, 0.7115, 0.5], ["F", "4c", 0.1631, 0.1852, 0.4285], ["F", "4c", 0.1689, 0.4159, 0.4471], ["F", "4c", 0.1709, 0.8332, 0.9288], ["F", "4c", 0.1897, 0.5903, 0.9119]], "relaxed_in": "r²SCAN+U (U = 2.4 eV on Ni)", "starting_structure": "a calculated one from the Alexandria database"}, "ground_state": {"method": "r²SCAN+U", "program": "our DFT code", "energy_above_hull_meV_per_atom": 91, "magnetic_order": "antiferromagnetic"}, "notes_on_the_results": {"notes": ["In 10²¹ V/m², Vzz comes out as −27.8 (asymmetry 0.86) at Yb. That isn't given as a value, since the f shell may be partly filled, and this calculation can't be relied on for which of its orbitals are filled.", "By Löwdin's projections, Ni1's d orbitals hold 7.96 electrons, and dxy + dx²−y² − (dxz + dyz)/2 − dz² is −0.36, with z along the axis of Vzz; Ni2's d orbitals hold 8.16 electrons, and dxy + dx²−y² − (dxz + dyz)/2 − dz² is +0.04, with z along the axis of Vzz. These counts move charge from anions to cations, so they compare only between sites with like neighbours, and to about 0.03 electron. A positive imbalance makes Vzz more positive, but uneven p orbitals, which aren't counted, often outweigh it.", "The gradient at Ni1 and Ni2 is less sure than the known error says. In our repeats of gradients over 0.3 × 10²¹ V/m² that passed our other checks, our DFT code's and VASP's sizes differed by over a quarter at 17 of 48 sites of Ni and 12 of 44 of Ir, against 4% of all others.", "Where the asymmetry is near 1, Vzz's sign and axis say little.", "The remaining notes are on the crystal's structure and ground state.", "Relaxing the crystal in its magnetic order failed or led to another order, so its structure is not its own minimum.", "The electrons with a U may settle in several states, and this is the lowest that a search found in this cell."]}, "run_times": {"this_property": ["Our DFT code, r²SCAN+U single point with electric field gradients (22 atoms, 180 k-points, spin-polarised): 11 min on 16 vCPUs (Intel Xeon).", "Our DFT code, r²SCAN+U single point (22 atoms, 180 k-points, spin-polarised): 5.9 min on 16 vCPUs (Intel Xeon).", "Together these used 4.6 vCPU-hours."]}}